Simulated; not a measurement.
{"formula": "SbSI", "space_group": "Pnma", "property": "an insulator's gap by self-consistent GW, the same whatever the starting functional", "method": {"name": "QSGW, starting from the crystal as relaxed in r²SCAN+rVV10", "program": "VASP 6.6.1; our DFT code", "as_run": ["QSGW, by VASP on top of our DFT code's G₀W₀, on the structure that r²SCAN+rVV10 relaxed in our DFT code, without spin–orbit coupling or phonons. Starting from HSE06, the levels and orbitals are iterated in both G and the screening."], "by_quantity": ["band gap, least direct gap: QSGW"], "in_general": "Quasiparticle self-consistent GW iterates the levels and orbitals until they reproduce themselves, so it doesn't depend on the starting functional. Its screening lacks the attraction between electrons and holes and is too weak, so its gaps were 0.55 eV wider than measured ones on average over 154 crystals (Großmann and colleagues, 2025). Spin–orbit coupling and phonons, which both narrow gaps, are left out. Our DFT code calculates the first step and VASP the further cycles. Our own scripts extrapolate the first step in plane waves and k-points, add the cycles' change, corrected for their coarse mesh, and interpolate onto denser bands."}, "notes": ["QSGW, by VASP on top of our DFT code's G₀W₀, on the structure that r²SCAN+rVV10 relaxed in our DFT code, without spin–orbit coupling or phonons. Starting from HSE06, the levels and orbitals are iterated in both G and the screening.", "Spin–orbit coupling on I and Sb can narrow the gap by tenths of an eV or more where their p or d states form a band edge, above all a degenerate one."], "structure": {"cell": {"a": 8.633, "b": 4.087, "c": 10.227}, "sites": [["Sb", "4c", 0.1176, 0.25, 0.1238], ["S", "4c", 0.346, 0.25, 0.4548], ["I", "4c", 0.0088, 0.25, 0.6731]], "relaxed_in": "r²SCAN+rVV10", "starting_structure": "a measured one from the Crystallography Open Database"}, "values": {"band_gap_by_QSGW_in_eV": 2.71, "least_direct_gap_by_QSGW_in_eV": 2.83}, "notes_on_the_results": {"notes": ["Band gap by QSGW: 2.71 eV, indirect, from a point near k = (0, 0.2, 0) to a point near k = (0.3, 0, 0.44). The least direct gap is 2.83 eV, at a point near k = (0.25, 0, 0.38). Here k is in the reciprocal axes of the conventional cell.", "Between the two edge states HSE06 gives a gap of 2.26 eV, one step of GW from it gives 2.59 and QSGW gives 2.71."], "on_the_method": {"caveats": ["The numerical error is about ±0.15 eV, its largest part from interpolating between the mesh's k-points."], "uncertainty_of_the_calculation": {"band gap": "0.15 eV"}}}, "run_times": {"this_calculation": ["Our DFT code, G₀W₀@HSE06 quasiparticle energies with their ground state (12 atoms, 8 k-points, 895 bands, 100 eV screening cutoff): 3.1 h on 4 vCPUs (AMD EPYC).", "Our DFT code, G₀W₀@HSE06 quasiparticle energies with their ground state (12 atoms, 20 k-points, 895 bands, 100 eV screening cutoff): 33 min on 16 vCPUs (AMD EPYC).", "Our DFT code, G₀W₀@r²SCAN quasiparticle energies with their ground state, 3 runs (12 atoms, 2 k-points): from 2.1 min (895 bands, 100 eV screening cutoff) to 15 min (1,825 bands, 165 eV screening cutoff) on 4 vCPUs, summing to 21 min.", "Our DFT code, G₀W₀@r²SCAN quasiparticle energies with their ground state (12 atoms, 2 k-points, 3,523 bands, 260 eV screening cutoff): 41 min on 16 vCPUs (AMD EPYC).", "Our DFT code, r²SCAN+rVV10 single point with band energies, 2 runs (12 atoms, 36 k-points): 11 s (bands at 8 k-points) and 12 s (bands at 2 k-points) on 4 vCPUs (AMD EPYC)."]}}